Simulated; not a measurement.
{"material": "amorphous SiO₂/largely crystalline HfO₂ with an oxide layer of 50% Ac and 50% Ge", "family": "dipole layers between amorphous silica and largely crystalline hafnia", "design": {"dopant": "Ge", "codopant": "Ac", "share": 50}, "added_cations_1e14_per_cm2": {"Ac": 3.63, "Ge": 3.63}, "method": "Learned potentials made this structure. NEP89 quenched the two films, and PET-MAD relaxed them, and then, with every mass set to 25 u, melted the middle of the stack at 5000 K, held it at 3200 K for 4.5 ps, cooled it to 1400 K in 9 ps and then to 100 K, and relaxed it. r²SCAN at 500 eV (PAW, Γ point, dipole correction) then relaxed it for up to 12 steps, towards 0.12 eV/Å. Atoms tagged 0 stayed where the potentials put them, and those tagged 2 moved as one body. The undoped stacks' and crystalline oxides' values were calculated beforehand in the DFT code, with the same PAW files. A threshold shift is the vacuum step of a blank, which is the same stack with a layer of HfO₂, less this stack's.", "check_against_measurements": "This method missed its check: for six elements, differences between mean shifts were 0.32 V off, where 0.25 was allowed and predicting no change gives 0.44. That supports a large change's direction, and not its size. The other quantities are unchecked. No measured shift was compared for Ac. No measured shift was compared for Ge.", "limits": "There is no silicon channel, gate metal or fixed charge, and the layer was put at the interface by hand. The potentials have no explicit long-range electrostatics. PET-MAD's energies favour large dipoles more than r²SCAN's do, so it probably exaggerates differences between layers. The slab's free faces can set its gap. The melt's height is fixed by an assumed volume for each oxide, which the added thickness mostly repeats.", "note": "This is one small glass. Its step scatters from glass to glass by 0.6 to 1.2 V, depending on the layer, so only the mean of many is a prediction. A state's shares are as the DFT code divides it among the atoms, and another division would give other shares.", "zero_of_the_shifts": "The blank only adds HfO₂ to HfO₂, which should shift nothing, yet its vacuum step lies 0.26 ± 0.05 V from that of the stack with no layer, for an unknown cause. So the zero of these shifts is unsure by about that much, and those from the blank were mostly more negative than the measured ones.", "threshold_shift_of_all_cells_V": {"mean": -0.442, "standard_error": 0.082, "cells": 124, "mean_from_the_stack_with_no_layer": -0.177}, "r2SCAN": {"vacuum_step_hafnia_less_silica_eV": -0.201, "slab_gap_eV": 4.208, "highest_filled_state_shares": {"Si": 0.0, "O": 0.95, "Hf": 0.05, "Ge": 0.0, "Ac": 0.0}, "lowest_empty_state_shares": {"Si": 0.24, "O": 0.66, "Hf": 0.03, "Ge": 0.05, "Ac": 0.03}, "threshold_shift_V": -1.665, "largest_force_left_eV_per_angstrom": 0.065, "dopants": {"Ac": {"effective_coordination_number": 5.14, "oxygen_bond_angstrom": 2.51, "share_of_its_oxygens_on_Si": 0.42, "share_of_its_oxygens_on_Hf": 0.53}, "Ge": {"effective_coordination_number": 4.12, "oxygen_bond_angstrom": 1.776, "share_of_its_oxygens_on_Si": 0.12, "share_of_its_oxygens_on_Hf": 0.75}}, "Si_O_Si_bridges": 43, "oxygens_on_one_Si": 9, "O_O_bonds": 0}, "structure_from_the_learned_potentials": {"cell_angstrom": [10.5, 10.5, 30.0], "elements": "Si O O O O Si O Si O O O O O O O O Si O O O O Si Si O Si Si Si Si O O O O O O O O O Si O O O Si Si O O O Si O Si Si Si Si O O Si O O O O O O O Si Si O O Si Si O Si O O O O O O O Hf O O O O O O Hf Hf Hf Hf Hf Hf Hf O O Hf Hf Hf Hf Hf Hf Hf Hf Hf Hf O O O O O Hf O O O Hf O O Hf O O O O O O O O O O O O O Hf O O Hf O O O O O Hf O O O O O O Ge O O O Ac O O O Ge Ac O Ge O O O Ac O O O Ac Ge", "tags": "0000011001100101111111111000100010000001101111100111010010010100111111102211121211121211122221211111122122122111212211122212221222112222111221121111111111111111111111", "positions_angstrom": [[9.438, 1.567, 7.591], [3.667, 6.087, 7.75], [10.252, 8.343, 5.97], [7.912, 2.169, 7.744], [0.241, 3.894, 8.872], [10.148, 9.053, 12.077], [6.454, 2.921, 11.682], [0.986, 3.529, 7.499], [6.335, 0.138, 7.505], [6.101, 7.189, 12.402], [4.305, 1.237, 11.683], [3.45, 8.221, 9.274], [4.907, 9.695, 5.614], [0.638, 2.06, 11.482], [9.073, 8.654, 8.47], [0.717, 3.682, 13.498], [10.068, 4.692, 12.852], [8.61, 1.564, 11.084], [5.661, 8.978, 15.658], [0.836, 8.791, 13.126], [5.239, 9.308, 10.858], [6.027, 7.838, 10.945], [8.045, 3.055, 11.414], [9.738, 5.97, 13.72], [9.83, 4.798, 9.864], [6.342, 1.71, 7.861], [2.511, 9.424, 8.684], [1.383, 8.343, 6.174], [8.894, 9.499, 13.05], [2.467, 2.821, 7.621], [5.47, 8.047, 7.554], [5.261, 2.635, 7.044], [8.723, 3.728, 12.717], [9.355, 0.16, 6.81], [1.267, 4.969, 6.825], [10.402, 2.577, 6.735], [9.43, 6.233, 9.21], [3.481, 10.419, 6.025], [10.253, 1.352, 8.985], [2.645, 10.337, 10.067], [5.281, 6.726, 9.928], [2.72, 5.62, 6.504], [3.805, 1.668, 13.371], [8.423, 3.995, 10.138], [5.762, 1.826, 9.416], [3.229, 9.567, 12.512], [0.76, 2.108, 13.108], [7.583, 8.795, 6.225], [6.082, 9.27, 6.69], [5.165, 2.538, 10.739], [3.857, 10.105, 11.163], [8.945, 7.676, 9.745], [2.229, 6.995, 5.74], [10.442, 10.173, 10.967], [9.071, 9.065, 6.881], [2.196, 9.582, 5.455], [5.657, 1.247, 16.813], [1.453, 8.596, 7.78], [3.56, 4.339, 5.837], [7.452, 8.009, 10.235], [3.37, 10.364, 7.666], [9.81, 7.806, 11.127], [4.518, 7.212, 8.563], [3.714, 2.834, 6.524], [7.445, 0.529, 14.606], [2.771, 6.991, 12.795], [8.991, 0.108, 14.316], [2.42, 8.429, 13.354], [2.186, 1.437, 13.547], [10.11, 1.187, 10.583], [4.187, 3.755, 10.762], [3.457, 1.497, 5.594], [0.321, 9.765, 22.518], [3.825, 1.992, 22.726], [9.104, 3.331, 20.937], [1.996, 0.682, 20.525], [2.753, 8.711, 14.932], [7.324, 0.519, 24.107], [5.526, 3.439, 20.657], [7.32, 9.765, 22.52], [3.911, 1.426, 19.052], [7.757, 5.676, 18.463], [2.086, 3.366, 20.907], [5.572, 6.926, 24.538], [7.415, 4.579, 20.37], [3.823, 0.518, 24.106], [5.89, 1.922, 18.746], [7.375, 9.91, 20.361], [1.986, 2.178, 19.047], [2.072, 8.356, 23.003], [9.073, 3.11, 23.022], [9.071, 4.484, 24.492], [2.074, 1.669, 24.542], [9.115, 7.257, 19.088], [5.573, 8.356, 23.002], [9.15, 1.98, 19.351], [4.081, 7.67, 16.174], [3.801, 4.754, 20.379], [2.126, 7.457, 19.33], [0.404, 4.695, 20.444], [3.814, 10.236, 20.308], [7.322, 5.776, 24.117], [3.822, 5.776, 24.117], [5.409, 8.636, 20.702], [9.072, 6.925, 24.538], [5.571, 9.73, 24.47], [7.256, 8.244, 19.059], [2.07, 4.484, 24.491], [5.573, 3.108, 23.023], [9.708, 7.098, 16.764], [9.102, 0.599, 20.803], [5.734, 0.608, 20.414], [0.322, 5.775, 24.116], [4.628, 0.674, 14.305], [3.82, 4.516, 22.538], [0.323, 0.519, 24.106], [9.598, 9.806, 15.558], [7.609, 0.654, 18.734], [5.944, 5.954, 20.475], [0.321, 4.517, 22.536], [5.572, 4.484, 24.491], [7.323, 4.518, 22.536], [2.04, 8.685, 20.904], [0.323, 1.994, 22.727], [9.075, 9.728, 24.471], [2.071, 6.925, 24.536], [0.309, 8.623, 18.857], [3.822, 7.24, 22.721], [0.321, 7.239, 22.719], [9.073, 8.355, 23.003], [0.21, 3.316, 18.962], [9.138, 5.867, 20.531], [2.074, 3.108, 23.023], [9.073, 1.668, 24.544], [7.322, 7.239, 22.72], [7.324, 1.994, 22.728], [2.02, 5.914, 20.72], [7.546, 3.149, 18.928], [0.318, 9.973, 20.434], [5.575, 1.668, 24.545], [2.073, 9.731, 24.471], [1.25, 4.824, 16.127], [3.337, 9.139, 18.65], [3.818, 9.764, 22.518], [5.49, 3.988, 17.553], [5.892, 0.212, 15.452], [0.215, 0.756, 18.72], [9.117, 8.556, 20.784], [0.042, 5.004, 11.31], [8.226, 7.346, 14.767], [3.941, 6.625, 19.403], [10.054, 1.267, 13.836], [3.028, 3.983, 18.679], [0.707, 6.186, 16.936], [1.196, 10.037, 16.752], [4.173, 6.054, 15.219], [5.634, 7.344, 19.435], [2.156, 7.309, 17.135], [7.058, 5.58, 15.631], [4.085, 3.196, 13.721], [3.336, 3.688, 16.238], [0.484, 6.066, 18.739], [5.545, 6.914, 17.587], [2.093, 1.722, 17.018], [4.395, 5.395, 12.611], [6.506, 5.362, 17.235]]}, "structure_after_r2SCAN": {"cell_angstrom": [10.5, 10.5, 30.0], "elements": "Si O O O O Si O Si O O O O O O O O Si O O O O Si Si O Si Si Si Si O O O O O O O O O Si O O O Si Si O O O Si O Si Si Si Si O O Si O O O O O O O Si Si O O Si Si O Si O O O O O O O Hf O O O O O O Hf Hf Hf Hf Hf Hf Hf O O Hf Hf Hf Hf Hf Hf Hf Hf Hf Hf O O O O O Hf O O O Hf O O Hf O O O O O O O O O O O O O Hf O O Hf O O O O O Hf O O O O O O Ge O O O Ac O O O Ge Ac O Ge O O O Ac O O O Ac Ge", "tags": "0000011001100101111111111000100010000001101111100111010010010100111111102211121211121211122221211111122122122111212211122212221222112222111221121111111111111111111111", "positions_angstrom": [[9.438, 1.567, 7.591], [3.667, 6.087, 7.75], [10.252, 8.343, 5.97], [7.912, 2.169, 7.744], [0.241, 3.894, 8.872], [10.192, 9.024, 12.044], [6.403, 2.954, 11.612], [0.986, 3.529, 7.499], [6.335, 0.138, 7.505], [6.112, 7.246, 12.391], [4.294, 1.211, 11.573], [3.45, 8.221, 9.274], [4.907, 9.695, 5.614], [0.581, 2.097, 11.424], [9.073, 8.654, 8.47], [0.615, 3.624, 13.468], [10.015, 4.672, 12.827], [8.554, 1.556, 11.032], [5.705, 8.874, 15.462], [0.873, 8.805, 13.114], [5.288, 9.336, 10.764], [6.057, 7.864, 10.925], [7.997, 3.056, 11.364], [9.718, 5.995, 13.63], [9.808, 4.788, 9.853], [6.342, 1.71, 7.861], [2.511, 9.424, 8.684], [1.383, 8.343, 6.174], [8.872, 9.408, 12.928], [2.467, 2.821, 7.621], [5.47, 8.047, 7.554], [5.261, 2.635, 7.044], [8.656, 3.73, 12.666], [9.355, 0.16, 6.81], [1.267, 4.969, 6.825], [10.402, 2.577, 6.735], [9.43, 6.233, 9.21], [3.481, 10.419, 6.025], [10.253, 1.352, 8.985], [2.628, 10.35, 10.032], [5.314, 6.746, 9.908], [2.72, 5.62, 6.504], [3.776, 1.6, 13.225], [8.391, 3.993, 10.087], [5.767, 1.787, 9.391], [3.255, 9.513, 12.401], [0.711, 2.076, 13.049], [7.583, 8.795, 6.225], [6.082, 9.27, 6.69], [5.129, 2.539, 10.669], [3.882, 10.085, 11.076], [8.984, 7.674, 9.745], [2.229, 6.995, 5.74], [10.45, 10.185, 10.965], [9.071, 9.065, 6.881], [2.196, 9.582, 5.455], [5.694, 1.141, 16.587], [1.453, 8.596, 7.78], [3.56, 4.339, 5.837], [7.508, 8.002, 10.268], [3.37, 10.364, 7.666], [9.936, 7.798, 11.05], [4.518, 7.212, 8.563], [3.714, 2.834, 6.524], [7.369, 0.523, 14.331], [2.733, 6.938, 12.601], [8.906, 0.037, 14.17], [2.46, 8.353, 13.23], [2.159, 1.411, 13.401], [10.068, 1.182, 10.575], [4.139, 3.735, 10.596], [3.457, 1.497, 5.594], [0.451, 9.395, 22.183], [3.956, 1.621, 22.391], [9.224, 2.972, 20.611], [2.115, 0.296, 20.204], [2.863, 8.593, 14.789], [7.454, 0.149, 23.772], [5.658, 3.058, 20.34], [7.45, 9.395, 22.185], [4.023, 1.052, 18.795], [7.893, 5.356, 18.165], [2.2, 3.004, 20.597], [5.702, 6.556, 24.203], [7.562, 4.255, 20.036], [3.954, 0.147, 23.77], [5.983, 1.623, 18.55], [7.502, 9.57, 20.044], [2.089, 1.79, 18.724], [2.202, 7.986, 22.667], [9.203, 2.739, 22.687], [9.201, 4.113, 24.156], [2.204, 1.299, 24.207], [9.242, 6.916, 18.797], [5.703, 7.986, 22.667], [9.253, 1.636, 19.033], [4.128, 7.549, 16.092], [3.936, 4.397, 20.038], [2.245, 7.082, 19.004], [0.542, 4.329, 20.111], [3.936, 9.849, 19.97], [7.452, 5.406, 23.782], [3.952, 5.406, 23.781], [5.504, 8.257, 20.382], [9.202, 6.555, 24.202], [5.701, 9.36, 24.134], [7.399, 7.907, 18.786], [2.2, 4.113, 24.156], [5.704, 2.738, 22.688], [9.754, 6.885, 16.559], [9.212, 0.249, 20.486], [5.846, 0.231, 20.152], [0.452, 5.405, 23.78], [4.569, 0.588, 14.156], [3.951, 4.146, 22.202], [0.454, 0.149, 23.77], [9.384, 9.692, 15.438], [7.686, 0.329, 18.435], [6.049, 5.594, 20.147], [0.452, 4.147, 22.201], [5.702, 4.114, 24.156], [7.453, 4.148, 22.201], [2.214, 8.328, 20.555], [0.453, 1.624, 22.392], [9.206, 9.358, 24.135], [2.201, 6.555, 24.201], [0.451, 8.285, 18.573], [3.953, 6.869, 22.386], [0.452, 6.869, 22.384], [9.203, 7.985, 22.668], [0.319, 2.959, 18.648], [9.273, 5.508, 20.236], [2.205, 2.738, 22.687], [9.204, 1.298, 24.209], [7.452, 6.869, 22.384], [7.455, 1.624, 22.393], [2.163, 5.559, 20.395], [7.674, 2.832, 18.603], [0.436, 9.625, 20.117], [5.706, 1.298, 24.21], [2.204, 9.36, 24.136], [1.293, 4.549, 15.862], [3.589, 8.701, 18.25], [3.948, 9.394, 22.182], [5.548, 3.812, 17.422], [5.881, 0.106, 15.234], [0.31, 0.408, 18.427], [9.254, 8.208, 20.484], [0.012, 4.969, 11.287], [8.057, 7.297, 14.667], [4.064, 6.22, 18.981], [10.04, 1.157, 13.747], [3.1, 3.612, 18.404], [0.733, 5.921, 16.624], [1.118, 9.714, 16.41], [4.234, 5.957, 15.073], [5.752, 6.997, 19.109], [2.153, 7.06, 16.826], [7.157, 5.244, 15.336], [4.114, 3.115, 13.527], [3.444, 3.462, 16.024], [0.592, 5.719, 18.439], [5.758, 6.708, 17.263], [2.192, 1.387, 16.743], [4.436, 5.362, 12.526], [6.621, 5.08, 16.943]]}, "run_times": ["melt and quench of 2 cells with the learned potential PET-MAD, 64 runs (166 atoms): 2,563 to 6,130 s each on 4 vCPUs (AMD EPYC, Intel Xeon).", "r²SCAN relaxation, 128 runs (166 atoms): 280 to 3,673 s each on 16 vCPUs (AMD EPYC, Intel Xeon).", "HSE06 single point, 4 runs (166 atoms): 729 to 1,142 s each on 16 vCPUs (AMD EPYC)."]}